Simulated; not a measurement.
{"formula": "Y2AgAu4Ga3", "space_group": "P-4m2", "property": "relaxed structure and formation energy", "method": {"name": "r²SCAN", "program": "our DFT code", "known_error": "On alloys and other crystals with few anions or none in our tests, it missed measured formation enthalpies by 0.05 eV per atom and volumes by 1.5% on average. Its competing phases and elements may have used any of our builds. Put on one zero, their energies agreed within 0.13 meV per atom in nine of ten, but about one magnetic run in fifty ended in another state."}, "notes": ["A learned potential took the relaxation's first steps, and DFT finished it. No distortion of lower symmetry was looked for, except any that an order of spins or orbitals brings, so the crystal may be unstable against one.", "The values with spin–orbit coupling rest on a further run, with no atom moved. All the others leave it out. In our tests on six compounds, our DFT code and VASP differed by 0.01 eV per atom on average in the coupling's effect on the formation energy.", "The hull is built from a list of measured and predicted phases of these elements, in the same method. Most of those were relaxed by a learned potential and then loosely by DFT, which in a few left the potential's cell as it was.", "In our tests the cohesive energies of 22 transition metals missed by 0.4 eV per atom on average, and a compound carries its elements' errors in proportion.", "The states at the Fermi level are averaged over about 0.1 eV.", "A label such as Au1 counts that element's sites, in the structure's order.", "The formation energy is relative to hcp Y (ferromagnetic in r²SCAN, unlike the real metal; the moments lower that metal by about 40 meV per Y atom), fcc Ag, fcc Au and α-Ga.", "Our list of phases has no other structure of this formula, so none was compared."], "values": {"formation_energy_eV_per_atom": -0.568, "energy_above_hull_meV_per_atom": 70, "cohesive_energy_eV_per_atom": 3.9, "band_gap_eV": 0.0, "states_at_fermi_level_per_eV_per_atom": 0.48, "unenhanced_sommerfeld_coefficient_mJ_per_K2_per_mol_of_atoms": 1.14, "density_g_per_cm3": 10.66, "volume_Å3_per_atom": 19.97, "magnetic_order": "none", "formation_energy_with_spin_orbit_eV_per_atom": -0.591, "band_gap_with_spin_orbit_eV": 0.0, "states_at_fermi_level_with_spin_orbit_per_eV_per_atom": 0.48, "dimensions_of_bonding": 3, "is_polar": false, "nearest_neighbours_Å": {"Au–Ga": 2.46, "Ag–Au": 2.71, "Y–Au": 3.21}, "neighbours": {"Y": "8 Au (4 at 3.21 and 4 at 3.45 Å), 6 Ga (4 at 3.22 and 2 at 3.60 Å) and 2 Ag at 3.60 Å", "Ag": "4 Au at 2.71 Å, 4 Ga at 2.97 Å and 4 Y at 3.60 Å [distorted cuboctahedron]", "Au1 and Au2": "4 Ga at 2.57 Å, 4 Au at 2.97 Å and 4 Y at 3.45 Å [distorted cuboctahedron]", "Au3": "3 Ga (1 at 2.46 and 2 at 2.71 Å), 2 Ag at 2.71 Å and 4 Y at 3.21 Å", "Ga1": "4 Au at 2.71 Å, 4 Ag at 2.97 Å and 4 Y at 3.60 Å [distorted cuboctahedron]", "Ga2": "5 Au (1 at 2.46 and 4 at 2.57 Å) and 4 Y at 3.22 Å"}, "lowest_mixture_of_other_formulas": [{"formula": "YAu2Ga2", "space_group": "P4/nmm", "share_of_atoms": 0.75, "formation_energy_eV_per_atom": -0.667, "structure_is_from": "OQMD"}, {"formula": "YAu2", "space_group": "I4/mmm", "share_of_atoms": 0.15, "formation_energy_eV_per_atom": -0.919, "structure_is_from": "the Materials Project"}, {"formula": "Ag", "share_of_atoms": 0.1}], "energy_above_that_mixture_meV_per_atom": 70}, "structure": {"cell": {"a": 4.199, "c": 11.329}, "sites": [["Y", "2g", 0, 0.5, 0.2585], ["Ag", "1a", 0, 0, 0], ["Au", "1c", 0.5, 0.5, 0.5], ["Au", "1d", 0, 0, 0.5], ["Au", "2g", 0, 0.5, 0.8482], ["Ga", "1b", 0.5, 0.5, 0], ["Ga", "2g", 0, 0.5, 0.6314]], "relaxed_in": "r²SCAN", "before_relaxation": {"source": "a calculated one from the Alexandria database", "space_group": "P-4m2", "cell": {"a": 4.24, "c": 11.441}, "sites": [["Y", "2g", 0, 0.5, 0.259], ["Ag", "1a", 0, 0, 0], ["Au", "1c", 0.5, 0.5, 0.5], ["Au", "1d", 0, 0, 0.5], ["Au", "2g", 0, 0.5, 0.8468], ["Ga", "1b", 0.5, 0.5, 0], ["Ga", "2g", 0, 0.5, 0.6308]]}}, "notes_on_the_results": {"notes": ["No lower state came from starting with parallel or opposed spins."]}, "run_times": {"relaxation_and_ground_state": ["The learned potential PET-MAD, first guess at the structure, which DFT may not use (10 atoms): 13 s on 4 vCPUs (AMD EPYC).", "Our DFT code, r²SCAN single point, 8 runs (10 atoms): from 12 s (196 k-points, light settings) to 33 s (196 k-points, spin-polarised, light settings) on 4 vCPUs (AMD EPYC), summing to 3.0 min.", "Our DFT code, r²SCAN single point, 4 runs (20 atoms, spin-polarised, light settings): from 17 s (98 k-points) to 34 s (108 k-points) on 16 vCPUs (AMD EPYC), summing to 1.7 min.", "Our DFT code, r²SCAN relaxation, 2 runs (10 atoms): 12 s (196 k-points, 6 steps) and 17 s (432 k-points, 5 steps) on 16 vCPUs (AMD EPYC).", "Our DFT code, r²SCAN single point with band energies (10 atoms, 256 k-points, bands at 121 k-points): 16 s on 16 vCPUs (AMD EPYC).", "Our DFT code, r²SCAN single point with density of states (10 atoms, 147 k-points, 1,176-point k-mesh for the density of states): 15 s on 16 vCPUs (AMD EPYC).", "Our DFT code, r²SCAN+SOC single point with density of states (10 atoms, 147 k-points, 1,176-point k-mesh for the density of states): 43 s on 16 vCPUs (AMD EPYC).", "Together these used 67 vCPU-minutes."]}}